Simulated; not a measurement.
{"material": "amorphous SiO₂/largely crystalline HfO₂ with an oxide layer of Be, at 3.6×10¹⁴ cations/cm²", "family": "thinner and thicker dipole layers between amorphous silica and largely crystalline hafnia", "design": {"dopant": "Be", "codopant": null, "share": 50, "cations": 4}, "added_cations_1e14_per_cm2": {"Be": 3.63}, "method": "Learned potentials made this structure. NEP89 quenched the two films, and PET-MAD relaxed them, and then, with every mass set to 25 u, melted the middle of the stack at 5000 K, held it at 3200 K for 4.5 ps, cooled it to 1400 K in 9 ps and then to 100 K, and relaxed it. r²SCAN at 500 eV (PAW, Γ point, dipole correction) then relaxed it for up to 12 steps, towards 0.12 eV/Å. Atoms tagged 0 stayed where the potentials put them, and those tagged 2 moved as one body. The undoped stacks' and crystalline oxides' values were calculated beforehand in the DFT code, with the same PAW files. A threshold shift is the vacuum step of a blank, which is the same stack with a layer of HfO₂, less this stack's. The blank's layer has as many cations as this one. What HSE06 adds to the blank is taken from a blank with eight. No cell was tested for whether bonds still join the silica to the hafnia.", "check_against_measurements": "At this dose the method failed its check. With La, Al and Y, mean shifts from the blank were 0.165 V off, where predicting no shift gives 0.166, though the three came out in the measured order. From the stack with no layer, which wasn't the check's zero, they were 0.05 V off. The measured values were interpolated or scaled from other doses, and the other elements and quantities are unchecked at this one. No measured shift was compared for Be.", "limits": "There is no silicon channel, gate metal or fixed charge, and the layer was put at the interface by hand. The potentials have no explicit long-range electrostatics. PET-MAD's energies favour large dipoles more than r²SCAN's do, so it probably exaggerates differences between layers. The slab's free faces can set its gap. The melt's height is fixed by an assumed volume for each oxide, which the added thickness mostly repeats.", "note": "This is one small glass. Its step scatters from glass to glass by 0.6 to 1.2 V, depending on the layer, so only the mean of many is a prediction. A state's shares are as the DFT code divides it among the atoms, and another division would give other shares.", "zero_of_the_shifts": "The blank only adds HfO₂ to HfO₂, which should shift nothing, yet its vacuum step lies 0.21 ± 0.05 V from that of the stack with no layer, for an unknown cause. So the zero of these shifts is unsure by about that much, and those from the blank were mostly more negative than the measured ones.", "threshold_shift_of_all_cells_V": {"mean": 0.007, "standard_error": 0.064, "cells": 128, "mean_from_the_stack_with_no_layer": 0.22}, "r2SCAN": {"vacuum_step_hafnia_less_silica_eV": -1.57, "slab_gap_eV": 4.202, "highest_filled_state_shares": {"O": 0.95, "Si": 0.0, "Hf": 0.04, "Be": 0.0}, "lowest_empty_state_shares": {"O": 0.4, "Si": 0.0, "Hf": 0.6, "Be": 0.0}, "threshold_shift_V": -0.042, "largest_force_left_eV_per_angstrom": 0.111, "dopants": {"Be": {"effective_coordination_number": 3.38, "oxygen_bond_angstrom": 1.614, "share_of_its_oxygens_on_Si": 0.75, "share_of_its_oxygens_on_Hf": 0.67}}, "Si_O_Si_bridges": 39, "oxygens_on_one_Si": 18, "O_O_bonds": 0}, "structure_from_the_learned_potentials": {"cell_angstrom": [10.5, 10.5, 27.0], "elements": "O O O O O O Si O O O O Si O Si O O O O O O Si Si O O O Si O O Si Si O O Si O O O Si Si O O O Si O Si O Si O O O O O Si Si Si O O Si Si O Si O Si O Si O O O Si O O O Si O Hf Hf O O Hf O Hf Hf O O Hf O O Hf O O O O O Hf Hf Hf O O O O O O Hf O Hf O O O Hf O Hf O Hf Hf Hf O O Hf O O O O O O Hf O O O O O O O O Hf O O O Hf Hf O O Hf Hf O O O O Be Be Be O O Be", "tags": "01110010100100101010101110010100001011001011010001100111001001001101110112221122112222222111111122212222122211122111112121111222112112212122211111111111", "positions_angstrom": [[5.513, 0.102, 5.606], [10.188, 0.392, 9.836], [0.674, 6.07, 13.156], [7.026, 7.593, 10.193], [1.048, 9.253, 6.37], [4.401, 6.578, 8.494], [4.336, 3.686, 9.701], [0.268, 1.223, 5.565], [4.768, 10.022, 12.216], [9.171, 1.807, 7.551], [7.974, 6.078, 5.437], [5.407, 2.747, 12.242], [6.774, 4.021, 6.415], [9.333, 6.546, 8.179], [7.403, 9.752, 12.582], [2.059, 8.61, 8.683], [9.125, 8.049, 11.935], [5.366, 3.629, 8.497], [9.178, 6.264, 9.78], [2.837, 3.448, 9.057], [5.459, 7.562, 9.457], [8.251, 4.642, 6.216], [4.486, 5.001, 10.541], [5.986, 5.501, 14.889], [6.492, 1.565, 12.349], [6.03, 10.327, 8.62], [4.247, 4.987, 6.452], [6.415, 0.071, 10.17], [10.263, 1.562, 8.704], [0.734, 9.487, 9.722], [8.074, 7.434, 7.624], [4.642, 2.486, 6.198], [9.298, 1.867, 5.931], [9.106, 3.44, 5.494], [9.861, 10.37, 13.481], [2.879, 0.58, 6.105], [6.236, 0.065, 11.807], [1.861, 5.153, 12.618], [4.71, 0.629, 8.08], [7.489, 8.835, 5.51], [0.324, 1.921, 15.314], [4.408, 0.924, 6.49], [9.88, 8.541, 9.601], [0.554, 0.568, 14.399], [7.22, 0.104, 7.567], [5.412, 6.971, 15.262], [5.75, 8.758, 8.383], [9.016, 5.047, 7.605], [2.831, 7.26, 6.549], [2.047, 2.109, 11.316], [1.609, 9.76, 11.063], [1.318, 0.357, 6.486], [1.547, 7.996, 7.276], [1.652, 3.269, 10.204], [6.159, 4.147, 12.591], [1.56, 4.624, 11.092], [7.268, 7.373, 6.19], [4.265, 6.544, 6.872], [8.417, 5.015, 13.648], [5.257, 3.793, 6.884], [1.049, 0.831, 8.022], [6.958, 4.467, 13.982], [5.643, 7.14, 6.23], [7.098, 10.354, 5.955], [4.75, 2.542, 10.785], [4.51, 7.614, 10.81], [0.276, 7.023, 7.559], [8.798, 9.163, 13.096], [8.372, 6.203, 15.979], [0.262, 2.93, 9.431], [8.124, 0.929, 5.293], [8.684, 7.67, 10.423], [2.03, 9.871, 17.945], [0.274, 1.816, 21.276], [0.275, 7.071, 21.274], [5.527, 2.969, 21.698], [3.243, 1.68, 15.765], [4.844, 2.84, 15.42], [9.028, 8.22, 21.699], [9.025, 9.656, 20.171], [0.172, 0.748, 17.482], [9.116, 9.794, 17.925], [2.019, 8.218, 21.701], [7.274, 7.072, 21.279], [7.274, 0.567, 19.69], [3.774, 0.566, 19.688], [2.025, 4.405, 20.178], [5.525, 8.22, 21.707], [9.025, 5.778, 21.648], [7.145, 9.945, 16.184], [1.739, 1.985, 17.677], [6.316, 7.645, 16.511], [3.816, 8.367, 12.784], [2.232, 8.54, 16.16], [8.547, 8.361, 16.489], [0.389, 4.932, 15.842], [7.278, 3.293, 19.883], [3.774, 5.818, 19.692], [0.278, 5.809, 19.695], [4.235, 2.508, 13.385], [0.276, 3.284, 19.885], [3.774, 7.069, 21.279], [5.522, 0.529, 21.645], [2.023, 9.654, 20.169], [2.04, 3.818, 13.572], [0.274, 8.533, 19.876], [2.027, 5.776, 21.649], [5.526, 4.409, 20.173], [3.124, 6.251, 12.45], [3.69, 0.615, 17.497], [8.839, 7.201, 18.131], [5.524, 9.657, 20.175], [9.028, 4.407, 20.177], [7.469, 5.678, 17.644], [4.078, 9.536, 16.288], [9.053, 4.603, 18.082], [1.692, 3.291, 16.116], [5.555, 9.971, 18.135], [2.022, 2.966, 21.706], [5.534, 4.951, 17.972], [3.775, 3.292, 19.888], [6.785, 3.155, 14.923], [2.061, 7.062, 17.62], [3.584, 5.649, 17.564], [8.987, 1.802, 17.443], [9.023, 0.526, 21.643], [3.775, 8.54, 19.89], [0.274, 0.559, 19.691], [1.877, 4.569, 17.977], [5.516, 1.842, 17.079], [7.273, 5.819, 19.695], [0.785, 10.094, 15.721], [9.78, 6.176, 14.504], [9.025, 2.968, 21.703], [5.523, 5.778, 21.647], [1.738, 0.926, 13.327], [7.275, 1.823, 21.272], [0.161, 6.07, 17.582], [7.274, 8.54, 19.888], [2.023, 0.524, 21.641], [3.774, 1.819, 21.274], [7.283, 0.849, 17.591], [5.311, 7.849, 13.93], [2.472, 8.553, 14.173], [3.569, 4.222, 16.068], [0.082, 7.587, 16.13], [2.548, 2.42, 12.973], [3.955, 6.184, 11.149], [5.682, 9.236, 16.721], [3.946, 6.878, 15.975], [8.772, 8.175, 14.39], [1.68, 0.634, 11.753]]}, "structure_after_r2SCAN": {"cell_angstrom": [10.5, 10.5, 27.0], "elements": "O O O O O O Si O O O O Si O Si O O O O O O Si Si O O O Si O O Si Si O O Si O O O Si Si O O O Si O Si O Si O O O O O Si Si Si O O Si Si O Si O Si O Si O O O Si O O O Si O Hf Hf O O Hf O Hf Hf O O Hf O O Hf O O O O O Hf Hf Hf O O O O O O Hf O Hf O O O Hf O Hf O Hf Hf Hf O O Hf O O O O O O Hf O O O O O O O O Hf O O O Hf Hf O O Hf Hf O O O O Be Be Be O O Be", "tags": "01110010100100101010101110010100001011001011010001100111001001001101110112221122112222222111111122212222122211122111112121111222112112212122211111111111", "positions_angstrom": [[5.513, 0.102, 5.606], [10.307, 0.444, 9.919], [0.292, 6.083, 12.943], [6.967, 7.543, 10.148], [1.048, 9.253, 6.37], [4.401, 6.578, 8.494], [4.317, 3.693, 9.693], [0.268, 1.223, 5.565], [4.324, 10.137, 11.949], [9.171, 1.807, 7.551], [7.974, 6.078, 5.437], [5.15, 2.671, 12.227], [6.774, 4.021, 6.415], [9.333, 6.546, 8.179], [6.928, 9.58, 12.472], [2.059, 8.61, 8.683], [8.975, 8.18, 11.84], [5.366, 3.629, 8.497], [9.188, 6.312, 9.782], [2.837, 3.448, 9.057], [5.406, 7.569, 9.457], [8.251, 4.642, 6.216], [4.362, 4.993, 10.568], [5.417, 5.699, 14.5], [6.178, 1.461, 12.477], [6.03, 10.327, 8.62], [4.247, 4.987, 6.452], [6.335, 0.124, 10.165], [10.263, 1.562, 8.704], [0.736, 9.455, 9.7], [8.074, 7.434, 7.624], [4.642, 2.486, 6.198], [9.298, 1.867, 5.931], [9.106, 3.44, 5.494], [9.368, 10.532, 13.243], [2.879, 0.58, 6.105], [5.867, 0.048, 11.744], [1.546, 5.228, 12.456], [4.71, 0.629, 8.08], [7.489, 8.835, 5.51], [-0.208, 2.046, 15.03], [4.408, 0.924, 6.49], [9.822, 8.614, 9.524], [0.066, 0.688, 14.166], [7.22, 0.104, 7.567], [4.809, 7.126, 14.965], [5.75, 8.758, 8.383], [9.016, 5.047, 7.605], [2.831, 7.26, 6.549], [1.921, 2.138, 11.215], [1.598, 9.672, 11.083], [1.318, 0.357, 6.486], [1.547, 7.996, 7.276], [1.59, 3.312, 10.109], [5.888, 4.066, 12.503], [1.374, 4.681, 10.926], [7.268, 7.373, 6.19], [4.265, 6.544, 6.872], [7.98, 5.168, 13.42], [5.257, 3.793, 6.884], [1.049, 0.831, 8.022], [6.543, 4.633, 13.872], [5.643, 7.14, 6.23], [7.098, 10.354, 5.955], [4.658, 2.481, 10.714], [4.413, 7.628, 10.767], [0.276, 7.023, 7.559], [8.407, 9.246, 12.938], [7.835, 6.26, 15.699], [0.216, 2.974, 9.321], [8.124, 0.929, 5.293], [8.608, 7.715, 10.344], [1.447, 9.894, 17.681], [-0.331, 1.82, 20.989], [-0.331, 7.075, 20.987], [4.922, 2.973, 21.41], [2.733, 1.843, 15.556], [4.371, 3.016, 15.325], [8.423, 8.224, 21.412], [8.42, 9.66, 19.883], [-0.399, 0.781, 17.235], [8.498, 9.826, 17.665], [1.414, 8.222, 21.413], [6.669, 7.076, 20.992], [6.669, 0.571, 19.402], [3.168, 0.57, 19.4], [1.419, 4.409, 19.89], [4.92, 8.224, 21.419], [8.42, 5.782, 21.36], [6.55, 10.01, 15.889], [1.157, 2.01, 17.421], [5.728, 7.724, 16.234], [3.21, 8.536, 12.473], [1.658, 8.577, 15.895], [7.919, 8.394, 16.248], [-0.136, 5.02, 15.582], [6.673, 3.297, 19.595], [3.169, 5.822, 19.405], [-0.328, 5.813, 19.407], [3.898, 2.541, 13.293], [-0.329, 3.288, 19.598], [3.169, 7.073, 20.991], [4.916, 0.533, 21.357], [1.418, 9.658, 19.882], [1.698, 3.882, 13.404], [-0.331, 8.537, 19.589], [1.422, 5.78, 21.361], [4.921, 4.413, 19.886], [2.786, 6.351, 12.279], [3.104, 0.672, 17.226], [8.237, 7.205, 17.869], [4.919, 9.661, 19.888], [8.423, 4.411, 19.889], [6.908, 5.656, 17.334], [3.484, 9.634, 15.997], [8.48, 4.607, 17.795], [1.159, 3.366, 15.867], [4.965, 9.985, 17.853], [1.417, 2.97, 21.418], [4.945, 4.952, 17.662], [3.17, 3.296, 19.601], [6.358, 3.472, 15.008], [1.48, 7.106, 17.377], [3.0, 5.73, 17.295], [8.419, 1.823, 17.16], [8.418, 0.53, 21.356], [3.17, 8.544, 19.602], [-0.331, 0.563, 19.404], [1.307, 4.602, 17.71], [4.957, 1.901, 16.911], [6.668, 5.823, 19.408], [0.253, 10.193, 15.469], [9.357, 6.298, 14.258], [8.42, 2.972, 21.415], [4.917, 5.782, 21.36], [1.311, 1.002, 13.16], [6.67, 1.827, 20.985], [-0.418, 6.12, 17.325], [6.668, 8.544, 19.601], [1.418, 0.528, 21.354], [3.168, 1.823, 20.986], [6.722, 0.871, 17.324], [4.688, 8.099, 13.719], [1.882, 8.612, 13.906], [3.002, 4.356, 15.802], [-0.465, 7.658, 15.925], [2.241, 2.478, 12.853], [3.846, 6.211, 11.15], [5.09, 9.316, 16.424], [3.362, 6.974, 15.713], [8.357, 8.278, 14.223], [1.422, 0.683, 11.612]]}, "run_times": ["melt and quench of 2 cells with the learned potential PET-MAD, 64 runs (152 atoms): 2,042 to 4,110 s each on 4 vCPUs (AMD EPYC, Intel Xeon).", "r²SCAN relaxation, 128 runs (152 atoms): 95 to 919 s each on 16 vCPUs (AMD EPYC, Intel Xeon).", "HSE06 single point, 4 runs (152 atoms): 384 to 696 s each on 16 vCPUs (AMD EPYC, Intel Xeon)."]}